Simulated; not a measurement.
{"formula": "LaRhPdSn2", "space_group": "P2_1/m", "property": "Bader charges", "method": {"name": "r²SCAN, with Bader's analysis of the density", "program": "our DFT code", "known_error": "In our tests on over 100 crystals, our DFT code's and VASP's mean charges of an element differed by 0.01 e in the median, and by about 0.3 e at most, in perchlorates, where our DFT code's match a calculation with all the electrons."}, "notes": ["A Bader charge is not an oxidation state: in a salt it's usually smaller, and in an alloy it also counts how the atoms share the space.", "Our own script averages the atoms' charges, and gives any maximum of the density on a bond between two like atoms of a non-metal or metalloid to those atoms.", "Electrons between the atoms, as in an electride, count as an atom's unless the density has a maximum there.", "The values leave out spin–orbit coupling."], "structure": {"cell": {"a": 4.691, "b": 4.651, "c": 10.252, "beta": 91.99}, "sites": [["La", "2e", 0.2392, 0.25, 0.2479], ["Rh", "2e", 0.2643, 0.25, 0.6244], ["Pd", "2e", 0.7971, 0.25, 0.0015], ["Sn", "2e", 0.2844, 0.25, 0.8752], ["Sn", "2e", 0.7548, 0.25, 0.5009]], "relaxed_in": "r²SCAN", "starting_structure": "a calculated one from the Open Quantum Materials Database"}, "values": {"mean_charges_e": {"La": 1.6, "Rh": -1.14, "Pd": -0.81, "Sn": 0.17}, "mean_basin_volumes_Å3": {"La": 23.1, "Rh": 23.3, "Pd": 21.6, "Sn": 21.9}}, "ground_state": {"method": "r²SCAN", "program": "our DFT code", "energy_above_hull_meV_per_atom": 0, "magnetic_order": "none"}, "run_times": {"this_property": ["Our DFT code, r²SCAN single point with Bader charges (10 atoms, 432 k-points): 19 s on 16 vCPUs (AMD EPYC)."]}}